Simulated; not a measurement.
{"formula": "Ba2AgZn4Si3", "space_group": "P-4m2", "property": "electric field gradients and quadrupole couplings", "method": {"name": "r²SCAN", "program": "dft", "known_error": "In our tests on 74 crystals, 83 quadrupole couplings of various elements lay typically 10% from the measured ones, and within 25% four times in five, though small ones can be far off."}, "notes": ["The gradients are for atoms at rest. Vzz is the tensor's principal value of largest size. A coupling is the size of eQVzz/h, for the isotope's tabulated quadrupole moment Q (Stone, IAEA, INDC(NDS)-0833, 2021). A site's number counts its element's sites in the structure's order."], "caution": "Some of these results are doubtful; see the notes after them.", "values": {"sites": {"Ba": {"Vzz_1e21_V_per_m2": 3.69, "asymmetry": 0.69, "isotope": "137Ba", "quadrupole_coupling_size_MHz": 21.1, "highest_NQR_line_MHz": 11.3}, "Ag": {"Vzz_1e21_V_per_m2": 10.1, "asymmetry": 0.0}, "Zn1": {"Vzz_1e21_V_per_m2": -2.09, "asymmetry": 0.0, "Vzz_axis": "along c", "isotope": "67Zn", "quadrupole_coupling_size_MHz": 6.17, "highest_NQR_line_MHz": 1.85}, "Zn2": {"Vzz_1e21_V_per_m2": -1.82, "asymmetry": 0.0, "Vzz_axis": "along c", "isotope": "67Zn", "quadrupole_coupling_size_MHz": 5.36, "highest_NQR_line_MHz": 1.61}, "Zn3": {"Vzz_1e21_V_per_m2": 4.62, "asymmetry": 0.3, "Vzz_axis": "at right angles to c", "isotope": "67Zn", "quadrupole_coupling_size_MHz": 13.6, "highest_NQR_line_MHz": 4.02}, "Si1": {"Vzz_1e21_V_per_m2": -4.0, "asymmetry": 0.0}, "Si2": {"Vzz_1e21_V_per_m2": 1.06, "asymmetry": 0.42}}}, "structure": {"cell": {"a": 4.48, "c": 10.463}, "sites": [["Ba", "2g", 0, 0.5, 0.2553], ["Ag", "1a", 0, 0, 0], ["Zn", "1c", 0.5, 0.5, 0.5], ["Zn", "1d", 0, 0, 0.5], ["Zn", "2g", 0, 0.5, 0.8716], ["Si", "1b", 0.5, 0.5, 0], ["Si", "2g", 0, 0.5, 0.6284]], "relaxed_in": "r²SCAN", "starting_structure": "a calculated one from the Alexandria database"}, "ground_state": {"method": "r²SCAN", "program": "dft", "energy_above_hull_meV_per_atom": 61, "magnetic_order": "none"}, "notes_on_the_results": {"notes": ["At Ba, Ag, Si1 and Si2, a coarser mesh of k-points may change the gradient by up to a quarter, or by 0.04 × 10²¹ V/m² where it is small."]}, "run_times": {"this_property": ["r²SCAN single point with electric field gradients (10 atoms, 1,960 k-points): 25 s on 16 vCPUs (AMD EPYC).", "r²SCAN single point with electric field gradients (10 atoms, 864 k-points): 43 s on 4 vCPUs (AMD EPYC).", "Together these used 9.5 vCPU-minutes."]}}